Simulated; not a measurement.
{"formula": "GaAlAs2", "space_group": "R3m", "property": "point defect", "of": {"defect": "As on Ga's site"}, "method": {"name": "HSE06 supercell at one k-point, with the atoms held where r²SCAN left them after a search in PBEsol, and corrected for its size", "program": "VASP 6.6.1, with our DFT code for the band gap and the permittivities, and pydefect 0.10.1 for the correction", "known_error": "This sort of defect wasn't checked systematically, but donors' levels deeper than 0.1 eV were 0.3 eV from measured ones on average, and anion vacancies' 0.5 eV."}, "notes": ["Charges from +2 to −2 were calculated, in a supercell of 48 atoms whose images lie 10.6 Å apart. There, at one mean-value k-point, away from Γ, VASP relaxed 17 defect structures with PBEsol, and then, with r²SCAN, the best at each charge that the defect held. A relaxation stops, often at its first step in the second functional, once it is predicted to gain under 4 meV more in the first or 8 meV in the second, and that gain is counted. One that runs out of steps may have up to 50 meV left. The size correction (after Kumagai and Oba) uses a static permittivity of 11.7 to 11.8 by axis.", "Only the nearest neighbours are listed, so longer bonds may be left out.", "The remaining notes are on the crystal's structure and ground state.", "The gap in r²SCAN is typically 20 to 30% too narrow, by our tests."], "structure": {"cell": {"a": 4.012, "c": 19.652}, "sites": [["Ga", "3a", 0, 0, 0], ["Al", "3a", 0, 0, 0.4995], ["As", "3a", 0, 0, 0.125], ["As", "3a", 0, 0, 0.6247]], "relaxed_in": "r²SCAN", "starting_structure": "a calculated one from the Materials Project"}, "values": {"host_band_gap_eV": 1.72, "stable_charges": [2, 1, 0], "transition_levels": [{"charges": "+2/+1", "above_valence_band_eV": 0.64, "below_conduction_band_eV": 1.07}, {"charges": "+1/0", "above_valence_band_eV": 1.02, "below_conduction_band_eV": 0.7}]}, "ground_state": {"method": "r²SCAN", "program": "our DFT code", "energy_above_hull_meV_per_atom": 3, "magnetic_order": "none"}, "notes_on_the_results": {"notes": ["VASP then ran HSE06 on four of the defect's structures and on the perfect cell, with the atoms held. Those are the states that were stable in r²SCAN or might become so, and the hybrid hasn't tested any other charge. The valence-band top is the perfect cell's highest level, moved by r²SCAN's step from its k-point to the true top, and the gap of 1.7 eV is HSE06's by our DFT code.", "As the Fermi level rises through the gap, the defect's charge goes from +2 to +1, then 0. (+2/+1) lies 0.64 eV above the valence-band top and 1.07 eV below the conduction-band bottom. (+1/0) lies 1.02 eV above the valence-band top and 0.70 eV below the conduction-band bottom. No negative state was found to be stable in the gap (though the crossing (0/−1) lies only 0.34 eV inside the conduction band).", "Counting from the valence-band top, the study from r²SCAN's energies, in the same gap, has (+2/+1) at 0.52 eV; (+1/0) at 0.94 eV.", "At a charge of +2, it has 4 As at 2.48 Å, where Ga had 4 As at 2.46 Å. At a charge of +1, with one unpaired electron and 79% of the atoms' spin on five As, it has 4 As at 2.55 Å, where Ga had 4 As at 2.46 Å. At a charge of 0, it has 4 As at 2.56 to 2.63 Å, where Ga had 4 As at 2.46 Å."]}, "run_times": {"this_property": ["Our DFT code, r²SCAN single point (4 atoms, 108 k-points): 4 s on 4 vCPUs (AMD EPYC).", "Our DFT code, HSE06 single point with band energies (4 atoms, 196 k-points, bands at 1 k-point): 27 s on 16 vCPUs (AMD EPYC).", "Our DFT code, r²SCAN single point with band energies (4 atoms, 196 k-points, bands at 4 k-points): 8 s on 4 vCPUs (AMD EPYC).", "Our DFT code, r²SCAN DFPT Γ-point phonons, permittivity and Born charges with their ground state (4 atoms, 256 k-points, 864-point k-mesh for the density and further k-points of its own for the field's response): 47 s on 4 vCPUs (AMD EPYC 9R45).", "pydefect, finite-size charge corrections, 19 runs: 2 to 3 s each on 4 vCPUs, summing to 43 s.", "Its runs, timed or not, include those on the perfect crystal, and the semilocal search for the defect's structures."]}}